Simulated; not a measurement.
{"formula": "V2Pd9Bi", "space_group": "P4/mmm", "property": "relaxed structure and formation energy", "method": {"name": "r²SCAN", "program": "our DFT code", "known_error": "On magnetic metals in our tests, it missed measured formation enthalpies by 0.08 eV per atom and volumes by 2% on average. Its competing phases and elements may have used any of our builds. Put on one zero, their energies agreed within 0.13 meV per atom in nine of ten, but about one magnetic run in fifty ended in another state."}, "notes": ["A learned potential took the relaxation's first steps, and DFT finished it. No distortion of lower symmetry was looked for, except any that an order of spins or orbitals brings, so the crystal may be unstable against one.", "The values with spin–orbit coupling rest on a further run, with no atom moved and the spins started along c. All the others leave it out. In our tests on six compounds, our DFT code and VASP differed by 0.01 eV per atom on average in the coupling's effect on the formation energy.", "The hull is built from a list of measured and predicted phases of these elements, in the same method. Most of those were relaxed by a learned potential and then loosely by DFT, which in a few left the potential's cell as it was.", "In our tests the cohesive energies of 22 transition metals missed by 0.4 eV per atom on average, and a compound carries its elements' errors in proportion.", "Without spin–orbit coupling, which lowers free atoms of Tl, Pb, Bi and Po, the cohesive energy is too high.", "The states at the Fermi level are averaged over about 0.1 eV.", "A label such as Pd1 counts that element's sites, in the structure's order.", "The formation energy is relative to bcc V, fcc Pd (ferromagnetic in r²SCAN, unlike the real metal; the moments lower that metal by about 10 meV per Pd atom) and rhombohedral Bi.", "Our list of phases has no other structure of this formula, so none was compared.", "r²SCAN can give a metal moments that are too large, or that the real one lacks, and can choose the wrong order."], "structure": {"cell": {"a": 3.961, "c": 11.866}, "sites": [["V", "2g", 0, 0, 0.3401], ["Pd", "1c", 0.5, 0.5, 0], ["Pd", "2e", 0, 0.5, 0.5], ["Pd", "2h", 0.5, 0.5, 0.3395], ["Pd", "4i", 0, 0.5, 0.1809], ["Bi", "1a", 0, 0, 0]], "relaxed_in": "r²SCAN", "before_relaxation": {"source": "a calculated one from the Alexandria database", "space_group": "P4/mmm", "cell": {"a": 3.973, "c": 12.006}, "sites": [["V", "2g", 0, 0, 0.3393], ["Pd", "1c", 0.5, 0.5, 0], ["Pd", "2e", 0, 0.5, 0.5], ["Pd", "2h", 0.5, 0.5, 0.3413], ["Pd", "4i", 0, 0.5, 0.1843], ["Bi", "1a", 0, 0, 0]]}}, "values": {"formation_energy_eV_per_atom": -0.253, "energy_above_hull_meV_per_atom": 12, "cohesive_energy_eV_per_atom": 4.3, "band_gap_eV": 0.0, "states_at_fermi_level_per_eV_per_atom": 0.68, "unenhanced_sommerfeld_coefficient_mJ_per_K2_per_mol_of_atoms": 1.59, "density_g_per_cm3": 11.32, "volume_Å3_per_atom": 15.51, "magnetic_order": "antiferromagnetic", "kind_of_order_is_decided_in_this_method": true, "net_moment_μB_per_formula_unit": 0.0, "formation_energy_with_spin_orbit_eV_per_atom": -0.236, "band_gap_with_spin_orbit_eV": 0.0, "states_at_fermi_level_with_spin_orbit_per_eV_per_atom": 0.65, "dimensions_of_bonding": 3, "is_polar": false, "nearest_neighbours_Å": {"Pd–Pd": 2.73, "V–Pd": 2.74, "Pd–Bi": 2.8}, "neighbours": {"V": "12 Pd (8 at 2.74 and 4 at 2.80 Å) [cuboctahedron]", "Pd1": "4 Bi at 2.80 Å and 8 Pd at 2.92 Å [cuboctahedron]", "Pd2": "4 V at 2.74 Å and 8 Pd (4 at 2.75 and 4 at 2.80 Å) [cuboctahedron]", "Pd3": "8 Pd (4 at 2.73 and 4 at 2.75 Å) and 4 V at 2.80 Å [cuboctahedron]", "Pd4": "8 Pd (2 at 2.73, 4 at 2.80 and 2 at 2.92 Å), 2 V at 2.74 Å and 2 Bi at 2.92 Å [cuboctahedron]", "Bi": "12 Pd (4 at 2.80 and 8 at 2.92 Å) [cuboctahedron]"}, "shortest_distances_of_other_pairs_Å": {"V–V": 3.8, "Bi–Bi": 3.96}, "lowest_mixture_of_other_formulas": [{"formula": "VPd3", "space_group": "I4/mmm", "share_of_atoms": 0.667, "formation_energy_eV_per_atom": -0.278, "structure_is_from": "the Materials Project"}, {"formula": "Pd3Bi", "space_group": "Pmma", "share_of_atoms": 0.333, "formation_energy_eV_per_atom": -0.239, "structure_is_from": "the Materials Project"}], "energy_above_that_mixture_meV_per_atom": 12}, "run_times": {"relaxation_and_ground_state": ["The learned potential PET-OMat, first guess at the structure, which DFT may not use (12 atoms): 10 s on 4 vCPUs (AMD EPYC).", "Our DFT code, r²SCAN single point, 4 runs (12 atoms): from 16 s (256 k-points, light settings) to 64 s (256 k-points, spin-polarised, light settings) on 4 vCPUs (Intel Xeon), summing to 2.5 min.", "Our DFT code, r²SCAN single point, 12 runs (spin-polarised): from 18 s (24 atoms, 128 k-points, light settings) to 55 s (24 atoms, 243 k-points) on 16 vCPUs, summing to 6.4 min.", "Our DFT code, r²SCAN relaxation, 2 runs (spin-polarised): 35 s (12 atoms, 196 k-points, 5 steps) and 49 s (24 atoms, 243 k-points, 4 steps) on 16 vCPUs.", "Our DFT code, r²SCAN single point (24 atoms, 243 k-points, spin-polarised): 6.9 min on 32 vCPUs (Intel Xeon).", "Our DFT code, r²SCAN single point with band energies, 2 runs (24 atoms, 243 k-points, bands at 65 k-points, spin-polarised): 46 to 75 s each on 16 vCPUs.", "Our DFT code, r²SCAN single point with band energies (24 atoms, 243 k-points, bands at 65 k-points, spin-polarised): 83 s on 16 vCPUs (AMD EPYC).", "Our DFT code, r²SCAN single point with density of states (24 atoms, 75 k-points, 600-point k-mesh for the density of states, spin-polarised): 39 s on 16 vCPUs (Intel Xeon).", "Our DFT code, r²SCAN+SOC single point with density of states (24 atoms, 75 k-points, 600-point k-mesh for the density of states): 2.5 min on 16 vCPUs (Intel Xeon).", "Together these used 7.7 vCPU-hours."]}}